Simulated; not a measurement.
{"formula": "CsRb2RuF6", "space_group": "Pmmn", "property": "Mössbauer parameters", "of": {"nucleus": "99Ru"}, "method": {"name": "r²SCAN", "program": "dft", "known_error": "In our tests its isomer shifts missed 11 measured ones by 0.06 mm/s on average, of a range of 1.9."}, "notes": ["The parameters are for atoms at rest. Velocities are for the γ ray of 89.4 keV. The coupling is eQVzz, for the excited level's tabulated quadrupole moment Q of +231 mb (Stone, IAEA, INDC(NDS)-0833, 2021).", "The hyperfine field rests on the calculated magnetic order, leaves out its orbital and dipolar parts, which can be as large, and isn't given as a value. In our tests on two oxides, with parallel spins, it was 0.9 and 2.9 times the measured one.", "The isomer shift is against Ru metal, from the density at the nucleus by a straight line that is fitted to the measured shifts of 11 sites. Four of those are complex ions, which we calculated in salts of our own choice. We haven't compared this nucleus's calculated couplings with measured ones.", "The gradients are those of the magnetic state, whose order, uneven filling of the orbitals or slight distortion can give a site a gradient or an asymmetry that the structure's symmetry forbids.", "The gradient at Ru depends on how its open d shell is filled, which spin–orbit coupling, left out here, can change. In our tests on four salts of Fe with nearly degenerate d orbitals, the splittings were mostly 1.6 to 3 times too large.", "The remaining notes are on the crystal's structure and ground state.", "r²SCAN can choose the wrong magnetic order, or give one to a crystal that really has none."], "caution": "The crystal's structure or ground state is in some doubt; see the notes after the results.", "structure": {"origin_choice": 2, "cell": {"a": 6.061, "b": 9.223, "c": 7.724}, "sites": [["Cs", "2a", 0.25, 0.25, 0.1683], ["Rb", "4e", 0.25, 0.042, 0.6674], ["Ru", "2b", 0.25, 0.75, 0.3227], ["F", "4e", 0.25, 0.5343, 0.3222], ["F", "4f", 0.5119, 0.25, 0.8584], ["F", "4f", 0.5195, 0.25, 0.4879]], "relaxed_in": "r²SCAN", "starting_structure": "a calculated one from the Alexandria database"}, "values": {"sites": {"Ru": {"isomer_shift_mm_per_s": -0.75, "quadrupole_coupling_mm_per_s": -1.65, "Vzz_1e21_V_per_m2": -21.3, "asymmetry": 0.12, "Vzz_axis": "along a", "contact_hyperfine_field_T": null}}}, "ground_state": {"method": "r²SCAN", "program": "dft", "energy_above_hull_meV_per_atom": 35, "magnetic_order": "ferromagnetic", "kind_of_order_is_decided_in_this_method": false}, "notes_on_the_results": {"notes": ["At Ru the calculation gives a contact hyperfine field of −24.6 T, counted as positive along the crystal's net spin moment.", "By Löwdin's projections, Ru's d orbitals hold 6.26 electrons, and dxy + dx²−y² − (dxz + dyz)/2 − dz² is −0.65, with z along the axis of Vzz. These counts move charge from anions to cations, so they compare only between sites with like neighbours, and to about 0.03 electron. A positive imbalance makes Vzz more positive, but uneven p orbitals, which aren't counted, often outweigh it.", "The remaining notes are on the crystal's structure and ground state.", "The magnetic order is undecided, since the lowest states are too close to rank with confidence.", "Without a U, the gap in r²SCAN of a compound with moments on an open d shell can be several times too narrow.", "The ground state leaves out spin–orbit coupling, which is strong on Ru, and can change or remove the moments, and with them the order and any gap."]}, "run_times": {"this_property": ["r²SCAN single point with electric field gradients (20 atoms, 90 k-points, spin-polarised): 64 s on 16 vCPUs (Intel Xeon).", "r²SCAN single point (20 atoms, 90 k-points, spin-polarised): 17 s on 16 vCPUs (AMD EPYC).", "Together these used 22 vCPU-minutes."]}}